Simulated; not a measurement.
{"material": "amorphous Sr₀.₆Si₀.₄O₁.₄ on Si", "family": "amorphous insulators on silicon, germanium and other cubic channels", "design": {"channel": "Si", "host": "Sr", "guest": "Si", "share": 0.4, "nitrogen": 0}, "what": "one periodic stack of amorphous Sr₀.₆Si₀.₄O₁.₄ and Si(001), with two interfaces", "formula": "Sr30O86Si108", "method": "A stack is periodic, with two abrupt interfaces on Si(001), and has no native oxide, interlayer, hydrogen or fixed charge. The insulator has just enough extra anions to take the electrons of the faces' cut bonds. The insulator was melted and quenched between the faces by the learned potential PET-MAD, with every mass set to 25 u, under restraints that keep the channel whole, its back bonds free of anions, the anions apart and the film unpolarised. Then r²SCAN relaxed it for up to about eight steps at one k-point, with the channel's inner planes held, and lined up the two sides by the potentials at their atoms. The insulator's edges are medians over 6 cells of the glass alone, which PET-MAD quenched and r²SCAN relaxed. They are from PBE0 with 1/ε∞ of exact exchange, in one snapshot of PET-MAD's zero-point and 300 K vibrations. The channel's edges are HSE06's at r²SCAN's lattice, with the valence edge raised as spin–orbit coupling raises r²SCAN's. The code is our DFT code, but for the channel's lattice and spin–orbit shift and the glass's ε∞, which are VASP's.", "check_against_measurements": {"summary": "This method failed its check, against internal photoemission from one group on 12 channels and photoemission from seven groups on silicon. Between channels, a change in the insulator's conduction edge over the channel's valence edge was 0.68 eV off (root mean square), where 0.5 was allowed and predicting no change gives 0.70. A change of insulator was 0.69 eV off for electrons, against 0.64, and 0.87 for holes, against 0.92. Without silica, both were about twice as far off as predicting no change. Against internal photoemission, the conduction edges of insulators other than silica lay 0.5 eV too low on silicon, on average, and 0.5 eV too high on germanium. Barriers for holes were 0.7 eV too high on average, and Al₂O₃'s and HfO₂'s on silicon 0.9 to 2.3 eV too high. Nine of the alloy channels weren't compared, SiGe among them. The channel's gap, which the barrier for electrons subtracts, is unchecked, as are the density, the permittivity and the bonds.", "properties": {}}, "caveats": ["The potential feels no long-range field, and it sets where the ions near the interface end up, and so the interface's dipole. Melting eight pairs again in r²SCAN moved their mean barriers by up to 0.7 eV, and the standard errors leave that out.", "A stack has a gap if r²SCAN gives it over 0.3 eV at its one k-point. The others are averaged in, and the mean is unsound if they are the majority.", "By our own rule, a cell is partly crystallised if its cations' strongest Bragg peak is over half a perfect crystal's. Glassy ones have 0.15 to 0.4 of it, and some lie between.", "The hybrid's gaps of these glasses can miss those of real films by about 2 eV either way. Silica's is 9.9 eV against a measured 8.9 (Afanas'ev and Stesmans, 2000)."], "this_stack": {"electron_barrier_ev": 1.23, "hole_barrier_ev": 4.025, "r2scan_gap_at_one_k_point_ev": 1.201}, "mean_of_all_stacks": {"electron_barrier_ev": 1.841, "hole_barrier_ev": 3.411, "percent_with_a_gap": 100.0}, "partly_crystallised": false, "strongest_bragg_peak_of_the_cations": 0.16, "mean_atom_of_the_channel_faces": {"bonds_to_insulator_anions": 2.0, "bonds_to_insulator_cations": 0.0, "bonds_along_the_face": 0.0, "share_with_under_four_bonds": 0.0}, "largest_force_left_ev_angstrom": 0.362, "quench_ps": 13.8, "structure_from_learned_potential": {"lattice_angstrom": [[10.88, 0.0, 0.0], [0.0, 10.88, 0.0], [0.0, 0.0, 34.765]], "sites_fractional": [["Si", 0.9766, 0.9849, 0.39], ["Si", 0.2627, 0.2658, 0.3886], ["Si", 0.0445, 0.5606, 0.3947], ["Si", 0.2556, 0.7548, 0.382], ["Si", 0.4593, 0.9585, 0.3963], ["Si", 0.7741, 0.2634, 0.3999], ["Si", 0.4839, 0.4598, 0.399], ["Si", 0.7617, 0.773, 0.3909], ["Si", 0.1264, 0.3911, 0.3546], ["Si", 0.3779, 0.1205, 0.3544], ["Si", 0.1226, 0.8827, 0.3492], ["Si", 0.3897, 0.6153, 0.3542], ["Si", 0.6323, 0.3695, 0.3572], ["Si", 0.8756, 0.1353, 0.3535], ["Si", 0.6133, 0.8737, 0.3537], ["Si", 0.8787, 0.63, 0.3547], ["Si", 0.0033, 0.2579, 0.3147], ["Si", 0.2524, 0.0051, 0.3124], ["Si", 0.998, 0.7511, 0.3123], ["Si", 0.2546, 0.5034, 0.3133], ["Si", 0.5061, 0.248, 0.3152], ["Si", 0.7464, 0.0044, 0.315], ["Si", 0.5001, 0.7466, 0.313], ["Si", 0.7509, 0.4998, 0.3158], ["Si", 0.125, 0.125, 0.2738], ["Si", 0.375, 0.375, 0.2738], ["Si", 0.125, 0.625, 0.2738], ["Si", 0.375, 0.875, 0.2738], ["Si", 0.625, 0.125, 0.2738], ["Si", 0.875, 0.375, 0.2738], ["Si", 0.625, 0.625, 0.2738], ["Si", 0.875, 0.875, 0.2738], ["Si", 0.0, 0.0, 0.2347], ["Si", 0.25, 0.25, 0.2347], ["Si", 0.0, 0.5, 0.2347], ["Si", 0.25, 0.75, 0.2347], ["Si", 0.5, 0.0, 0.2347], ["Si", 0.75, 0.25, 0.2347], ["Si", 0.5, 0.5, 0.2347], ["Si", 0.75, 0.75, 0.2347], ["Si", 0.125, 0.375, 0.1956], ["Si", 0.375, 0.125, 0.1956], ["Si", 0.125, 0.875, 0.1956], ["Si", 0.375, 0.625, 0.1956], ["Si", 0.625, 0.375, 0.1956], ["Si", 0.875, 0.125, 0.1956], ["Si", 0.625, 0.875, 0.1956], ["Si", 0.875, 0.625, 0.1956], ["Si", 0.0, 0.25, 0.1565], ["Si", 0.25, 0.0, 0.1565], ["Si", 0.0, 0.75, 0.1565], ["Si", 0.25, 0.5, 0.1565], ["Si", 0.5, 0.25, 0.1565], ["Si", 0.75, 0.0, 0.1565], ["Si", 0.5, 0.75, 0.1565], ["Si", 0.75, 0.5, 0.1565], ["Si", 0.125, 0.125, 0.1174], ["Si", 0.375, 0.375, 0.1174], ["Si", 0.125, 0.625, 0.1174], ["Si", 0.375, 0.875, 0.1174], ["Si", 0.625, 0.125, 0.1174], ["Si", 0.875, 0.375, 0.1174], ["Si", 0.625, 0.625, 0.1174], ["Si", 0.875, 0.875, 0.1174], ["Si", 0.9976, 0.0036, 0.078], ["Si", 0.25, 0.2509, 0.0777], ["Si", 0.9993, 0.4999, 0.077], ["Si", 0.248, 0.7514, 0.0769], ["Si", 0.5008, 0.9987, 0.0769], ["Si", 0.7513, 0.2481, 0.0774], ["Si", 0.493, 0.5046, 0.079], ["Si", 0.75, 0.7477, 0.0789], ["Si", 0.1203, 0.3719, 0.0373], ["Si", 0.3776, 0.128, 0.0381], ["Si", 0.1258, 0.8831, 0.0389], ["Si", 0.3646, 0.6194, 0.0366], ["Si", 0.6228, 0.381, 0.0427], ["Si", 0.8716, 0.121, 0.0361], ["Si", 0.6221, 0.8639, 0.039], ["Si", 0.8725, 0.6251, 0.0383], ["Si", 0.015, 0.2314, 0.9967], ["Si", 0.2305, 0.0284, 0.9986], ["Si", 0.9875, 0.7688, 0.0018], ["Si", 0.264, 0.4685, 0.9957], ["Si", 0.4891, 0.2773, 0.0021], ["Si", 0.7681, 0.9623, 0.9997], ["Si", 0.5097, 0.723, 0.9993], ["Si", 0.7208, 0.517, 0.001], ["Sr", 0.1659, 0.9599, 0.8354], ["Si", 0.7965, 0.3128, 0.6007], ["O", 0.0813, 0.3565, 0.7151], ["Sr", 0.7681, 0.9917, 0.4541], ["O", 0.7866, 0.1778, 0.6267], ["O", 0.4707, 0.901, 0.5091], ["Si", 0.0286, 0.6778, 0.6277], ["Sr", 0.1736, 0.8674, 0.5822], ["O", 0.7424, 0.4271, 0.6256], ["O", 0.6145, 0.6176, 0.9866], ["O", 0.5168, 0.6879, 0.7766], ["O", 0.8886, 0.7342, 0.6375], ["O", 0.9959, 0.013, 0.4351], ["Sr", 0.5374, 0.9041, 0.6649], ["Sr", 0.6084, 0.2348, 0.8252], ["O", 0.0576, 0.7052, 0.9667], ["Si", 0.3579, 0.8037, 0.5148], ["Sr", 0.0721, 0.2689, 0.6464], ["O", 0.9641, 0.2855, 0.957], ["O", 0.3433, 0.3649, 0.8933], ["O", 0.3762, 0.3709, 0.9879], ["Si", 0.247, 0.4759, 0.9025], ["Sr", 0.2552, 0.3345, 0.4775], ["O", 0.7133, 0.2772, 0.5634], ["O", 0.2864, 0.9899, 0.9578], ["O", 0.678, 0.1129, 0.6918], ["O", 0.9309, 0.1095, 0.6856], ["O", 0.7016, 0.3165, 0.8817], ["O", 0.6514, 0.7526, 0.6259], ["O", 0.3909, 0.6777, 0.4898], ["O", 0.7436, 0.3332, 0.7175], ["O", 0.0147, 0.1716, 0.8304], ["O", 0.3234, 0.3909, 0.7126], ["O", 0.8797, 0.8661, 0.9882], ["Si", 0.9155, 0.904, 0.8742], ["O", 0.7852, 0.6576, 0.8191], ["Si", 0.8006, 0.0888, 0.6644], ["O", 0.049, 0.6762, 0.5818], ["O", 0.4368, 0.0458, 0.6159], ["O", 0.127, 0.1341, 0.9881], ["Sr", 0.6365, 0.6277, 0.4804], ["O", 0.1123, 0.7165, 0.7389], ["Si", 0.3903, 0.351, 0.671], ["O", 0.8098, 0.4687, 0.4852], ["Sr", 0.92, 0.2472, 0.7527], ["O", 0.3594, 0.7198, 0.5559], ["O", 0.2301, 0.8729, 0.5117], ["Sr", 0.1061, 0.9473, 0.6902], ["Si", 0.3218, 0.0846, 0.6429], ["O", 0.8802, 0.3488, 0.4204], ["O", 0.0459, 0.8703, 0.8902], ["O", 0.5296, 0.3104, 0.6829], ["O", 0.8521, 0.5707, 0.8869], ["O", 0.5403, 0.4837, 0.4408], ["Sr", 0.6424, 0.0624, 0.5753], ["O", 0.3047, 0.6064, 0.8905], ["O", 0.9941, 0.5426, 0.4383], ["Si", 0.199, 0.8078, 0.7634], ["Si", 0.7625, 0.6652, 0.8666], ["Si", 0.2049, 0.3495, 0.7418], ["O", 0.863, 0.0494, 0.8792], ["O", 0.9429, 0.3328, 0.5928], ["Si", 0.4427, 0.0042, 0.8522], ["O", 0.2642, 0.4946, 0.5287], ["O", 0.7727, 0.9456, 0.6518], ["Sr", 0.8403, 0.522, 0.6832], ["Sr", 0.6926, 0.8574, 0.7868], ["O", 0.2002, 0.2016, 0.4249], ["Sr", 0.595, 0.8719, 0.9166], ["Si", 0.7796, 0.8258, 0.6195], ["Sr", 0.2033, 0.0043, 0.4548], ["O", 0.7617, 0.5886, 0.7473], ["O", 0.4537, 0.773, 0.9598], ["Si", 0.7686, 0.5297, 0.7898], ["O", 0.7936, 0.8916, 0.579], ["Sr", 0.0612, 0.5961, 0.7974], ["O", 0.0318, 0.3638, 0.4859], ["Si", 0.8969, 0.0821, 0.8325], ["Sr", 0.7563, 0.2034, 0.9375], ["Sr", 0.5817, 0.4642, 0.9154], ["Sr", 0.031, 0.4831, 0.5476], ["Sr", 0.2387, 0.789, 0.9305], ["O", 0.3696, 0.8915, 0.8738], ["O", 0.3644, 0.3667, 0.4075], ["O", 0.1311, 0.7733, 0.6461], ["O", 0.5371, 0.0669, 0.8827], ["Sr", 0.3837, 0.055, 0.7534], ["O", 0.7058, 0.0012, 0.96], ["O", 0.3866, 0.4704, 0.6449], ["O", 0.7176, 0.7647, 0.4351], ["O", 0.3401, 0.8612, 0.4076], ["Sr", 0.4168, 0.6996, 0.8384], ["O", 0.3128, 0.2378, 0.6518], ["Si", 0.4743, 0.7593, 0.7381], ["O", 0.2255, 0.2173, 0.7611], ["O", 0.5545, 0.2147, 0.7517], ["Sr", 0.6492, 0.3115, 0.4965], ["O", 0.3349, 0.016, 0.6845], ["O", 0.1565, 0.9499, 0.7628], ["O", 0.5122, 0.9547, 0.8141], ["O", 0.8937, 0.4467, 0.7965], ["O", 0.7607, 0.4504, 0.9618], ["O", 0.7056, 0.1938, 0.4345], ["O", 0.1823, 0.0573, 0.6271], ["O", 0.6189, 0.0818, 0.5035], ["Sr", 0.9003, 0.3681, 0.8622], ["O", 0.1156, 0.4446, 0.8813], ["Sr", 0.564, 0.5494, 0.6089], ["Si", 0.3786, 0.5858, 0.5297], ["O", 0.2072, 0.4486, 0.7772], ["Sr", 0.3781, 0.1653, 0.9236], ["O", 0.1556, 0.663, 0.4039], ["O", 0.3336, 0.8129, 0.7423], ["O", 0.5486, 0.2437, 0.961], ["O", 0.8614, 0.8869, 0.3923], ["O", 0.6498, 0.4513, 0.8025], ["Sr", 0.9743, 0.5129, 0.9439], ["Si", 0.9262, 0.4247, 0.4594], ["Si", 0.6287, 0.2407, 0.7125], ["O", 0.9301, 0.9317, 0.8258], ["O", 0.5126, 0.528, 0.5375], ["O", 0.3407, 0.1102, 0.8403], ["O", 0.5593, 0.8808, 0.7326], ["O", 0.0411, 0.5474, 0.6501], ["O", 0.2142, 0.4899, 0.9508], ["O", 0.6182, 0.6632, 0.8773], ["O", 0.7991, 0.8113, 0.8786], ["Si", 0.4893, 0.0356, 0.4862], ["O", 0.7908, 0.1223, 0.8038], ["O", 0.511, 0.9926, 0.4399], ["Sr", 0.2174, 0.2923, 0.83], ["Sr", 0.2389, 0.6097, 0.6866], ["Sr", 0.5414, 0.4875, 0.7428], ["O", 0.3767, 0.1291, 0.4888], ["O", 0.2142, 0.7591, 0.8075], ["O", 0.469, 0.6698, 0.7011]]}, "structure_after_r2scan": {"lattice_angstrom": [[10.88, 0.0, 0.0], [0.0, 10.88, 0.0], [0.0, 0.0, 34.765]], "sites_fractional": [["Si", 0.976, 0.9815, 0.3892], ["Si", 0.263, 0.2628, 0.3873], ["Si", 0.0459, 0.5576, 0.3936], ["Si", 0.2557, 0.7506, 0.3808], ["Si", 0.4589, 0.9542, 0.3943], ["Si", 0.773, 0.2571, 0.3975], ["Si", 0.4841, 0.456, 0.398], ["Si", 0.7616, 0.7694, 0.3901], ["Si", 0.1265, 0.3891, 0.3541], ["Si", 0.3784, 0.1178, 0.3536], ["Si", 0.1233, 0.8806, 0.3488], ["Si", 0.3905, 0.612, 0.3541], ["Si", 0.6321, 0.3672, 0.3566], ["Si", 0.8777, 0.1314, 0.3525], ["Si", 0.614, 0.8702, 0.3528], ["Si", 0.8796, 0.627, 0.3545], ["Si", 0.0031, 0.2574, 0.314], ["Si", 0.2518, 0.0039, 0.312], ["Si", 0.997, 0.7502, 0.3122], ["Si", 0.2541, 0.5023, 0.313], ["Si", 0.5057, 0.2471, 0.3146], ["Si", 0.7462, 0.0027, 0.3144], ["Si", 0.4986, 0.7447, 0.3125], ["Si", 0.7506, 0.4987, 0.3154], ["Si", 0.125, 0.125, 0.2738], ["Si", 0.375, 0.375, 0.2738], ["Si", 0.125, 0.625, 0.2738], ["Si", 0.375, 0.875, 0.2738], ["Si", 0.625, 0.125, 0.2738], ["Si", 0.875, 0.375, 0.2738], ["Si", 0.625, 0.625, 0.2738], ["Si", 0.875, 0.875, 0.2738], ["Si", 0.0, 0.0, 0.2347], ["Si", 0.25, 0.25, 0.2347], ["Si", 0.0, 0.5, 0.2347], ["Si", 0.25, 0.75, 0.2347], ["Si", 0.5, 0.0, 0.2347], ["Si", 0.75, 0.25, 0.2347], ["Si", 0.5, 0.5, 0.2347], ["Si", 0.75, 0.75, 0.2347], ["Si", 0.125, 0.375, 0.1956], ["Si", 0.375, 0.125, 0.1956], ["Si", 0.125, 0.875, 0.1956], ["Si", 0.375, 0.625, 0.1956], ["Si", 0.625, 0.375, 0.1956], ["Si", 0.875, 0.125, 0.1956], ["Si", 0.625, 0.875, 0.1956], ["Si", 0.875, 0.625, 0.1956], ["Si", 0.0, 0.25, 0.1565], ["Si", 0.25, 0.0, 0.1565], ["Si", 0.0, 0.75, 0.1565], ["Si", 0.25, 0.5, 0.1565], ["Si", 0.5, 0.25, 0.1565], ["Si", 0.75, 0.0, 0.1565], ["Si", 0.5, 0.75, 0.1565], ["Si", 0.75, 0.5, 0.1565], ["Si", 0.125, 0.125, 0.1174], ["Si", 0.375, 0.375, 0.1174], ["Si", 0.125, 0.625, 0.1174], ["Si", 0.375, 0.875, 0.1174], ["Si", 0.625, 0.125, 0.1174], ["Si", 0.875, 0.375, 0.1174], ["Si", 0.625, 0.625, 0.1174], ["Si", 0.875, 0.875, 0.1174], ["Si", 0.9988, 0.0022, 0.0782], ["Si", 0.2516, 0.25, 0.0776], ["Si", 0.0008, 0.4988, 0.077], ["Si", 0.2499, 0.7493, 0.0769], ["Si", 0.5023, 0.9974, 0.0769], ["Si", 0.7534, 0.2462, 0.0776], ["Si", 0.4932, 0.5045, 0.0787], ["Si", 0.7506, 0.7471, 0.0786], ["Si", 0.1236, 0.3719, 0.0368], ["Si", 0.3783, 0.1253, 0.038], ["Si", 0.1262, 0.8798, 0.0397], ["Si", 0.3668, 0.6209, 0.0351], ["Si", 0.6254, 0.3798, 0.0436], ["Si", 0.8743, 0.1201, 0.0359], ["Si", 0.6236, 0.864, 0.0383], ["Si", 0.8755, 0.6246, 0.0384], ["Si", 0.022, 0.2284, 0.9969], ["Si", 0.2308, 0.0216, 0.9996], ["Si", 0.9908, 0.7675, 0.0013], ["Si", 0.2683, 0.4666, 0.9947], ["Si", 0.4916, 0.2763, 0.0034], ["Si", 0.7723, 0.9601, 0.9997], ["Si", 0.5154, 0.7222, 0.9977], ["Si", 0.7246, 0.5153, 0.0021], ["Sr", 0.1844, 0.9419, 0.828], ["Si", 0.7898, 0.3068, 0.5964], ["O", 0.0943, 0.34, 0.7124], ["Sr", 0.7684, 0.9858, 0.4529], ["O", 0.7829, 0.1722, 0.6229], ["O", 0.4646, 0.8968, 0.5068], ["Si", 0.0202, 0.6675, 0.6268], ["Sr", 0.1675, 0.852, 0.5796], ["O", 0.7309, 0.4205, 0.6204], ["O", 0.6188, 0.6141, 0.9861], ["O", 0.5122, 0.6626, 0.7735], ["O", 0.8882, 0.7418, 0.6351], ["O", 0.9937, 0.0109, 0.4344], ["Sr", 0.5336, 0.8877, 0.6624], ["Sr", 0.6205, 0.223, 0.8297], ["O", 0.0621, 0.7054, 0.9658], ["Si", 0.3517, 0.8002, 0.5123], ["Sr", 0.062, 0.2574, 0.6435], ["O", 0.9739, 0.2837, 0.9567], ["O", 0.3489, 0.3428, 0.8939], ["O", 0.3829, 0.3716, 0.9872], ["Si", 0.2574, 0.4604, 0.9008], ["Sr", 0.2549, 0.3315, 0.4754], ["O", 0.709, 0.2682, 0.5591], ["O", 0.2853, 0.9757, 0.9591], ["O", 0.679, 0.105, 0.6886], ["O", 0.9292, 0.0956, 0.6803], ["O", 0.71, 0.3106, 0.8846], ["O", 0.653, 0.7358, 0.6241], ["O", 0.3835, 0.6736, 0.4877], ["O", 0.7388, 0.3331, 0.7113], ["O", 0.0503, 0.1477, 0.8328], ["O", 0.3323, 0.3716, 0.7124], ["O", 0.8821, 0.863, 0.9868], ["Si", 0.9311, 0.8877, 0.8691], ["O", 0.7893, 0.6424, 0.8195], ["Si", 0.7973, 0.0807, 0.6598], ["O", 0.0422, 0.6629, 0.5811], ["O", 0.438, 0.0354, 0.6136], ["O", 0.131, 0.1288, 0.9873], ["Sr", 0.6368, 0.6213, 0.4791], ["O", 0.0993, 0.6866, 0.7436], ["Si", 0.3855, 0.3381, 0.6685], ["O", 0.8126, 0.4629, 0.4843], ["Sr", 0.9144, 0.2627, 0.7494], ["O", 0.3528, 0.7177, 0.554], ["O", 0.2232, 0.8684, 0.5098], ["Sr", 0.1137, 0.9344, 0.6878], ["Si", 0.3216, 0.0722, 0.6403], ["O", 0.8768, 0.3449, 0.4186], ["O", 0.064, 0.8447, 0.8808], ["O", 0.5282, 0.2983, 0.6763], ["O", 0.8765, 0.5581, 0.8845], ["O", 0.5405, 0.4748, 0.4406], ["Sr", 0.6358, 0.0567, 0.5717], ["O", 0.3229, 0.5871, 0.8883], ["O", 0.997, 0.5356, 0.4375], ["Si", 0.2115, 0.77, 0.7585], ["Si", 0.7775, 0.6498, 0.8672], ["Si", 0.2129, 0.3283, 0.7408], ["O", 0.8857, 0.0328, 0.8781], ["O", 0.9365, 0.3264, 0.5895], ["Si", 0.4599, 0.9835, 0.8498], ["O", 0.257, 0.4926, 0.5271], ["O", 0.76, 0.9407, 0.6461], ["Sr", 0.7958, 0.543, 0.677], ["Sr", 0.6987, 0.8118, 0.7798], ["O", 0.1996, 0.1988, 0.4237], ["Sr", 0.6173, 0.8652, 0.9153], ["Si", 0.7735, 0.8188, 0.6151], ["Sr", 0.2014, 0.0, 0.4519], ["O", 0.7615, 0.584, 0.7483], ["O", 0.4668, 0.7704, 0.9568], ["Si", 0.7804, 0.5185, 0.7896], ["O", 0.7825, 0.8798, 0.5739], ["Sr", 0.0879, 0.5761, 0.8096], ["O", 0.0304, 0.3524, 0.4836], ["Si", 0.921, 0.0756, 0.8325], ["Sr", 0.7647, 0.207, 0.9426], ["Sr", 0.5808, 0.4556, 0.919], ["Sr", 0.0205, 0.476, 0.5432], ["Sr", 0.2477, 0.7786, 0.9286], ["O", 0.3664, 0.8872, 0.8714], ["O", 0.3632, 0.3645, 0.4066], ["O", 0.1299, 0.7528, 0.6457], ["O", 0.5379, 0.0593, 0.8818], ["Sr", 0.3947, 0.0442, 0.75], ["O", 0.7102, 0.0009, 0.9597], ["O", 0.3678, 0.458, 0.6432], ["O", 0.718, 0.7593, 0.4345], ["O", 0.3409, 0.8568, 0.4063], ["Sr", 0.4394, 0.692, 0.8389], ["O", 0.3078, 0.2239, 0.6499], ["Si", 0.478, 0.7225, 0.7323], ["O", 0.2325, 0.1946, 0.7589], ["O", 0.5578, 0.2107, 0.7469], ["Sr", 0.6475, 0.3046, 0.4911], ["O", 0.3377, 0.0028, 0.6816], ["O", 0.1906, 0.9171, 0.7557], ["O", 0.5507, 0.9032, 0.8222], ["O", 0.9096, 0.4429, 0.795], ["O", 0.767, 0.4476, 0.9629], ["O", 0.705, 0.1859, 0.4322], ["O", 0.1834, 0.0404, 0.6244], ["O", 0.616, 0.076, 0.5013], ["Sr", 0.9089, 0.3503, 0.8615], ["O", 0.1302, 0.4341, 0.8766], ["Sr", 0.5469, 0.5389, 0.6076], ["Si", 0.3718, 0.583, 0.5277], ["O", 0.2141, 0.4253, 0.7767], ["Sr", 0.3891, 0.1459, 0.9277], ["O", 0.1551, 0.6614, 0.4036], ["O", 0.3265, 0.7375, 0.7284], ["O", 0.5536, 0.2406, 0.9625], ["O", 0.861, 0.8835, 0.3919], ["O", 0.6671, 0.4311, 0.8019], ["Sr", 0.9801, 0.5096, 0.9454], ["Si", 0.9265, 0.4173, 0.4573], ["Si", 0.6279, 0.2348, 0.7069], ["O", 0.9361, 0.9254, 0.8208], ["O", 0.5052, 0.5266, 0.5367], ["O", 0.377, 0.083, 0.8249], ["O", 0.5411, 0.8586, 0.7307], ["O", 0.0115, 0.5397, 0.6507], ["O", 0.22, 0.4831, 0.9486], ["O", 0.6362, 0.6448, 0.8807], ["O", 0.8156, 0.7967, 0.8768], ["Si", 0.4864, 0.0308, 0.4837], ["O", 0.8219, 0.1508, 0.8086], ["O", 0.5103, 0.9887, 0.438], ["Sr", 0.2387, 0.2689, 0.8289], ["Sr", 0.2043, 0.5743, 0.6889], ["Sr", 0.5448, 0.4598, 0.7448], ["O", 0.3745, 0.1249, 0.4868], ["O", 0.2444, 0.7375, 0.8031], ["O", 0.5189, 0.6355, 0.6966]]}, "definitions": "The barrier for holes is the channel's valence edge less the insulator's, and that for electrons is the insulator's conduction edge less the channel's. By our own rule, the glass's valence edge passes over one filled level for every 20 anions, which in oxides usually puts it 0.2 to 0.7 eV under the highest, and with nitrogen can put it further. Its conduction edge passes over up to as many empty levels that are spread over fewer than ten atoms.", "run_times": ["r²SCAN and HSE06 on the channel's crystal in our DFT code (8 atoms): 26 s on 16 vCPUs (Intel Xeon).", "melt, quench and vibrations of the glass with PET-MAD, 6 runs (108 atoms): 1,565 to 3,192 s each on 4 vCPUs (AMD EPYC).", "r²SCAN relaxation of the glass in our DFT code, 6 runs (108 atoms): 127 to 496 s each on 16 vCPUs (AMD EPYC, Intel Xeon).", "levels of the glass in our DFT code, once with HSE06 and twice with dielectric-dependent PBE0, 6 runs (108 atoms): 203 to 370 s each on 16 vCPUs (AMD EPYC, Intel Xeon).", "melt and quench of the insulator on the channel with PET-MAD, 10 runs (224 atoms): 616 to 2,102 s each on 16 vCPUs (AMD EPYC, Intel Xeon).", "r²SCAN relaxation of the stack in our DFT code, 10 runs (224 atoms): 123 to 232 s each on 16 vCPUs (AMD EPYC, Intel Xeon)."]}